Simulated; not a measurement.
{"formula": "CuSnTe2", "space_group": "P2/m", "property": "band gap", "method": {"name": "HSE06, without phonons or spin–orbit coupling, but for the values that name the coupling", "program": "dft", "known_error": "In our tests HSE06 closed several narrow gaps, of up to 0.3 eV, and an optical one of 0.75 eV. A zero can also be false where the real crystal has a lower symmetry."}, "notes": ["The calculation keeps the crystal's symmetry, so it could miss a gap that needs orbitals or charges to order, or atoms to pair."], "structure": {"cell": {"a": 7.161, "b": 4.31, "c": 7.32, "beta": 93.94}, "sites": [["Cu", "2m", 0.4011, 0, 0.3492], ["Sn", "1a", 0, 0, 0], ["Sn", "1f", 0, 0.5, 0.5], ["Te", "2m", 0.2469, 0, 0.6717], ["Te", "2n", 0.2593, 0.5, 0.194]], "relaxed_in": "r²SCAN+rVV10", "starting_structure": "a calculated one from the Alexandria database"}, "values": {"band_gap_eV": 0.0, "band_gap_with_spin_orbit_eV": 0.0}, "ground_state": {"method": "r²SCAN+rVV10", "program": "dft", "energy_above_hull_meV_per_atom": 73, "band_gap_eV": 0.0, "band_gap_with_spin_orbit_eV": 0.0, "magnetic_order": "none"}, "notes_on_the_results": {"notes": ["When HSE06 is made self-consistent with spin–orbit coupling, there is still no gap."]}, "run_times": {"this_property": ["HSE06 single point with band energies (8 atoms, 64 k-points, bands at 6 k-points): 62 s on 16 vCPUs (Intel Xeon).", "HSE06 single point (8 atoms, 64 k-points): 19 s on 16 vCPUs (AMD EPYC).", "r²SCAN+SOC single point with band energies (8 atoms, 120 k-points, with a search for the band edges over many further k-points): 22 s on 16 vCPUs (Intel Xeon).", "HSE06+SOC single point with band energies (8 atoms, 64 k-points, bands at 4 k-points): 3.5 min on 32 vCPUs (Intel Xeon).", "r²SCAN single point (8 atoms, 48 k-points): 11 s on 4 vCPUs (Intel Xeon).", "r²SCAN single point (8 atoms, 400 k-points): 19 s on 16 vCPUs (Intel Xeon).", "r²SCAN single point with band energies (8 atoms, 192 k-points, bands at 289 k-points): 29 s on 16 vCPUs (Intel Xeon).", "Together these used 2.6 vCPU-hours."]}}